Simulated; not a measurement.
{"series": "Ar at the interfaces of Mo (bcc)", "what_changes": "the other material or the faces that meet", "about": "These values are gathered from the members' own records, and the series may have further members that aren't given here. A pair of members is compared in the methods that have both. The methods disagree on it if two put it in opposite orders, each by more than any stated margin, and it's otherwise too close to tell if one is within that margin. Signs are counted likewise. A percentage is null where the mean size is within the margin. Agreement between methods doesn't show that they're right.", "quantities": [{"quantity": "segregation energy, in eV: the guest's lowest form at the interface less its lowest in the bulk, so negative where it's bound", "methods_and_checks": ["r²SCAN relaxations, from a learned potential's search, with the other methods as single points on those structures, scaled to their own lattices. They're at 0 K, with one guest in a small periodic cell. In our tests on 6 cases at interfaces, twice the area moved the lowest segregation energy by 0.04 eV on average (8% of the mean size, and at most 0.11 eV), and the change in the work of separation by 0.07 eV on average (8% of the mean size, and at most 0.18 eV). Harder searches on other potentials found a form over 0.05 eV lower, in the bulk or at the interface, in none of 20 random cases, and on the faces in 4 of 20. None of those tests had a compound wire or SiO2. Too few measurements could be compared to pass or fail our segregation energies at interfaces. Against the only one, a loosely measured enthalpy at Al's interface with Al₂O₃, r²SCAN bound the guest too weakly, by 57% of the measured size."], "members": [{"member": "coincidence interface of Mo(110) with Al-terminated α-Al2O3(0001)", "note": "A form at the interface that relaxed about 0.7 eV lower isn't counted, since in it the materials mixed.", "r²SCAN": -4.23, "PBEsol": -3.56, "RPBE": -3.53}, {"member": "coincidence interface of Mo(001) with TiN(001)", "r²SCAN": -4.03, "PBEsol": -3.27, "RPBE": -3.69}, {"member": "coincidence interface of Mo(110) with TiN(001)", "r²SCAN": -3.51, "PBEsol": -3.02, "RPBE": -3.27}, {"member": "coincidence interface of Mo(110) with bcc Ta(110)", "note": "One added Mo atom has entered the first layer of Ta, so this interface isn't quite sharp, and further mixing wasn't tried.", "r²SCAN": -1.36, "PBEsol": -1.09, "RPBE": -1.1}], "agreement": {"margin": 0.05, "all methods": {"on_each_member's_sign": {"agree": 4, "disagree": 0}, "on_each_pair's_order": {"agree": 5, "disagree": 1}}, "PBEsol against r²SCAN": {"on_each_member's_sign": {"agree": 4, "disagree": 0}, "on_each_pair's_order": {"agree": 6, "disagree": 0}, "mean_difference": 0.548, "mean_absolute_difference_as_percent_of_the_mean_size": 16.7, "mean_absolute_difference_in_changes_between_members_as_percent_of_their_mean_size": 18.1}, "RPBE against r²SCAN": {"on_each_member's_sign": {"agree": 4, "disagree": 0}, "on_each_pair's_order": {"agree": 5, "disagree": 1}, "mean_difference": 0.385, "mean_absolute_difference_as_percent_of_the_mean_size": 11.7, "mean_absolute_difference_in_changes_between_members_as_percent_of_their_mean_size": 16.0}}}, {"quantity": "change in the ideal work of separation, in eV for each guest, when the interface is parted into two free faces, with the guest on the face of the wire", "methods_and_checks": ["r²SCAN relaxations, from a learned potential's search, with the other methods as single points on those structures, scaled to their own lattices. They're at 0 K, with one guest in a small periodic cell. In our tests on 6 cases at interfaces, twice the area moved the lowest segregation energy by 0.04 eV on average (8% of the mean size, and at most 0.11 eV), and the change in the work of separation by 0.07 eV on average (8% of the mean size, and at most 0.18 eV). Harder searches on other potentials found a form over 0.05 eV lower, in the bulk or at the interface, in none of 20 random cases, and on the faces in 4 of 20. None of those tests had a compound wire or SiO2. This sort missed its lab check, of the sign of a guest's effect on adhesion. With the guest in the lowest form that counted on either face, r²SCAN (in some cases r²SCAN+rVV10) had the right sign in 12 of 13 cases where it lowers a measured adhesion, and in 6 of 11 where it raises one (3 of 11 before we found values on oxides' faces unsound, and stopped counting them). With the guest kept on the wire's face those were 9 of 13 and 9 of 11. Most of the measurements are loose, and a bare face can be far more reactive than a real one."], "members": [{"member": "coincidence interface of Mo(110) with Al-terminated α-Al2O3(0001)", "note": "A form at the interface that relaxed about 0.7 eV lower isn't counted, since in it the materials mixed.", "r²SCAN": -4.4, "PBEsol": -4.36, "RPBE": -4.85}, {"member": "coincidence interface of Mo(001) with TiN(001)", "note": "A form on the faces that relaxed about 0.1 eV lower isn't counted, since in it the guest and another defect lie apart.", "r²SCAN": -4.79, "PBEsol": -4.84, "RPBE": -4.87}, {"member": "coincidence interface of Mo(110) with TiN(001)", "note": "Relaxed again without the guest, the host of the form on the Mo ends in another form, 1.51 eV below the clean parted cell in r²SCAN. The guest's energies there count from that host. If it takes that form only once the guest has gone, they're too high by as much. So its faces are metastable, and the value of a guest that disturbs them is unsure by up to about 1.6 eV.", "r²SCAN": -5.14, "PBEsol": -4.91, "RPBE": -5.09}, {"member": "coincidence interface of Mo(110) with bcc Ta(110)", "note": "One added Mo atom has entered the first layer of Ta, so this interface isn't quite sharp, and further mixing wasn't tried. The site that is left empty held a loosely bound atom. The value with the guest on the Ta includes that gain, while those of guests that leave no site empty don't.", "r²SCAN": -8.29, "PBEsol": -7.94, "RPBE": -8.3}], "agreement": {"margin": 0.05, "all methods": {"on_each_member's_sign": {"agree": 4, "disagree": 0}, "on_each_pair's_order": {"agree": 5, "disagree": 0, "too_close_to_tell": 1}}, "PBEsol against r²SCAN": {"on_each_member's_sign": {"agree": 4, "disagree": 0}, "on_each_pair's_order": {"agree": 6, "disagree": 0}, "mean_difference": 0.142, "mean_absolute_difference_as_percent_of_the_mean_size": 3.0, "mean_absolute_difference_in_changes_between_members_as_percent_of_their_mean_size": 11.6}, "RPBE against r²SCAN": {"on_each_member's_sign": {"agree": 4, "disagree": 0}, "on_each_pair's_order": {"agree": 5, "disagree": 0, "too_close_to_tell": 1}, "mean_difference": -0.123, "mean_absolute_difference_as_percent_of_the_mean_size": 2.6, "mean_absolute_difference_in_changes_between_members_as_percent_of_their_mean_size": 13.1}}}, {"quantity": "change in the ideal work of separation, in eV for each guest, when the interface is parted into two free faces, with the guest on the face of the other material", "methods_and_checks": ["r²SCAN relaxations, from a learned potential's search, with the other methods as single points on those structures, scaled to their own lattices. They're at 0 K, with one guest in a small periodic cell. In our tests on 6 cases at interfaces, twice the area moved the lowest segregation energy by 0.04 eV on average (8% of the mean size, and at most 0.11 eV), and the change in the work of separation by 0.07 eV on average (8% of the mean size, and at most 0.18 eV). Harder searches on other potentials found a form over 0.05 eV lower, in the bulk or at the interface, in none of 20 random cases, and on the faces in 4 of 20. None of those tests had a compound wire or SiO2. This sort missed its lab check, of the sign of a guest's effect on adhesion. With the guest in the lowest form that counted on either face, r²SCAN (in some cases r²SCAN+rVV10) had the right sign in 12 of 13 cases where it lowers a measured adhesion, and in 6 of 11 where it raises one (3 of 11 before we found values on oxides' faces unsound, and stopped counting them). With the guest kept on the wire's face those were 9 of 13 and 9 of 11. Most of the measurements are loose, and a bare face can be far more reactive than a real one."], "members": [{"member": "coincidence interface of Mo(001) with TiN(001)", "note": "A form on the faces that relaxed about 0.1 eV lower isn't counted, since in it the guest and another defect lie apart.", "r²SCAN": -4.55, "PBEsol": -4.58, "RPBE": -4.71}, {"member": "coincidence interface of Mo(110) with TiN(001)", "note": "Relaxed again without the guest, the host of the form on the Mo ends in another form, 1.51 eV below the clean parted cell in r²SCAN. The guest's energies there count from that host. If it takes that form only once the guest has gone, they're too high by as much. So its faces are metastable, and the value of a guest that disturbs them is unsure by up to about 1.6 eV.", "r²SCAN": -5.07, "PBEsol": -4.83, "RPBE": -5.13}, {"member": "coincidence interface of Mo(110) with bcc Ta(110)", "note": "One added Mo atom has entered the first layer of Ta, so this interface isn't quite sharp, and further mixing wasn't tried. The site that is left empty held a loosely bound atom. The value with the guest on the Ta includes that gain, while those of guests that leave no site empty don't.", "r²SCAN": -8.28, "PBEsol": -7.94, "RPBE": -8.31}], "agreement": {"margin": 0.05, "all methods": {"on_each_member's_sign": {"agree": 3, "disagree": 0}, "on_each_pair's_order": {"agree": 3, "disagree": 0}}, "PBEsol against r²SCAN": {"on_each_member's_sign": {"agree": 3, "disagree": 0}, "on_each_pair's_order": {"agree": 3, "disagree": 0}, "mean_difference": 0.183, "mean_absolute_difference_as_percent_of_the_mean_size": 3.4, "mean_absolute_difference_in_changes_between_members_as_percent_of_their_mean_size": 9.9}, "RPBE against r²SCAN": {"on_each_member's_sign": {"agree": 3, "disagree": 0}, "on_each_pair's_order": {"agree": 3, "disagree": 0}, "mean_difference": -0.0833, "mean_absolute_difference_as_percent_of_the_mean_size": 1.4, "mean_absolute_difference_in_changes_between_members_as_percent_of_their_mean_size": 3.5}}}]}